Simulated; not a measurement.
{"formula": "Cs3Bi2Br9", "space_group": "P-3m1", "property": "the gap's shift by zero-point motion and by warming, and its slope", "method": {"name": "the gap with temperature, starting from the crystal as relaxed in r²SCAN+rVV10", "program": "VASP 6.6.1; our DFT code; the learned potential PET-OMAD; the learned potential PET-MAD", "settings": {"functional": "r2SCAN"}, "run_in": "r²SCAN", "in_general": "Second-order perturbation theory (Allen, Heine and Cardona, non-adiabatic) shifts the ground state's band edges by PBEsol's or r²SCAN's harmonic phonons, corrected for long polar waves. Thermal expansion comes from a learned potential, which relaxes the crystal itself, and its effect from the ground state's method. Anharmonicity, spin–orbit coupling and excitons are omitted. PBE's zero-point shifts mostly lie within 25% of measured ones (Miglio and others, 2020), and slopes are usually too gentle. A run that names no functional takes r²SCAN where the tool allows that for the crystal, and otherwise PBEsol. In our tests on 15 crystals, r²SCAN's zero-point shifts were 40% over measured ones at the median. PBEsol's shifts are ABINIT's or Quantum ESPRESSO 7.5's, with our own pseudopotentials. r²SCAN's are VASP's, from displaced supercells. Our scripts join the sums and work out α, the expansion, supercells' force constants and, outside ABINIT, the longest waves."}, "values": {"zero-point_shift_of_the_gap_with_r²SCAN's_phonons_in_meV": null, "shift_of_the_gap_at_300_K_from_the_static_crystal's_with_r²SCAN's_phonons_in_meV": null, "change_of_the_gap_with_temperature_near_300_K_with_r²SCAN's_phonons_in_meV/K": null, "change_of_the_gap_with_temperature_near_300_K_at_a_fixed_lattice_with_r²SCAN's_phonons_in_meV/K": null, "zero-point_shift_of_the_gap_at_a_fixed_lattice_with_r²SCAN's_phonons_in_meV": null, "shift_of_the_gap_at_300_K_at_a_fixed_lattice_with_r²SCAN's_phonons_in_meV": null, "band_gap_at_300_K_with_r²SCAN's_phonons_in_eV": null, "Fröhlich_coupling_α_of_the_more_strongly_coupled_carrier_with_r²SCAN's_phonons": null}, "structure": {"cell": {"a": 7.896, "c": 9.798}, "sites": [["Cs", "1a", 0, 0, 0], ["Cs", "2d", "1/3", "2/3", 0.336], ["Bi", "2d", "1/3", "2/3", 0.8068], ["Br", "3e", 0.5, 0, 0], ["Br", "6i", 0.1638, 0.8362, 0.6593]], "relaxed_in": "r²SCAN+rVV10", "starting_structure": "a measured one from the Crystallography Open Database"}, "notes_on_the_results": {"notes": ["The gap with temperature, by the non-adiabatic theory of Allen, Heine and Cardona in VASP, with r²SCAN's electrons and harmonic phonons in the ground state's own cell: no result. In r²SCAN it has an imaginary phonon, of 2i meV, away from Γ, so there are no harmonic vibrations to average over. So soft a mode depends on the functional and the meshes, and needn't mean that the crystal distorts. That phonon's wave vector is (0, 0, 0.5), in the reciprocal axes of the printed cell."]}, "run_times": {"this_calculation": ["Our DFT code, r²SCAN single point (14 atoms, 36 k-points): 8 s on 4 vCPUs (Intel Xeon).", "Our DFT code, r²SCAN DFPT permittivity and Born charges with their ground state (14 atoms, 36 k-points, further k-points of its own for the field's response): 14 s on 16 vCPUs (AMD EPYC).", "The learned potential PET-OMAD, relaxation, and quasi-harmonic phonons in supercells (14-atom unit cell): 55 s on 4 vCPUs (Intel Xeon).", "The learned potential PET-MAD, relaxation, and quasi-harmonic phonons in supercells (14-atom unit cell): 59 s on 4 vCPUs (Intel Xeon)."]}}